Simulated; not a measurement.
{"formula": "Fr2MnBr4", "space_group": "P2_1/m", "property": "orbital make-up of the electronic states", "method": {"name": "r²SCAN+U+rVV10 (U = 1.7 eV on Mn), with Löwdin's projections of the states", "program": "our DFT code", "known_error": "In our tests on eleven compounds of Cr to Ni, VASP's U, which acts on other orbitals than our DFT code's, gave the d states 1 to 9 points more of the valence edge, in one made the lowest empty state another band's, and moved the d states' centre up by up to 0.4 eV and the anion's p down by up to 0.6 in the five where those were compared, while another choice of orbitals often changes a share by 10 to 60% of itself."}, "notes": ["Our DFT code projects the states on free atoms' orbitals, made orthogonal by Löwdin's method, and our own script averages over energy, so counts and shares are approximate.", "A shell's centre is the mean energy of the middle 80% of its filled states, over all its element's atoms, and its marks are the means around their 10% and 90% points. Its count includes its share of the bonds, so a formally empty shell has one too.", "Energies are from the valence-band top, and states are counted down to −12 eV, or −17 for Br 4p. A shell may have gaps between its marks, so its centre is a mean and needn't be a level. Weight in a distant band can pull a mark far out, and the centre too.", "The U lowers the filled states of the shell that it acts on and raises the empty ones, so these figures depend on its size.", "The shares of the highest filled and the lowest empty state are means over any states that are degenerate with them. Those within 0.3 eV can differ, since a flatter band nearby can outweigh that state.", "These states are calculated without spin–orbit coupling, which would split Br 4p.", "The remaining notes are on the crystal's structure and ground state.", "Nearly all the compounds of Fr from which the hull is built are copies of like elements' compounds, so a missing competing phase is likelier than usual.", "In our tests on five chlorides and bromides, the gap in r²SCAN with a U was up to 1.5 eV too narrow.", "r²SCAN+U+rVV10 can choose the wrong magnetic order, or give one to a crystal that really has none."], "caution": "Some of these results are doubtful; see the notes after them.", "structure": {"cell": {"a": 7.316, "b": 7.673, "c": 10.52, "beta": 110.83}, "sites": [["Fr", "2e", 0.1531, 0.25, 0.3955], ["Fr", "2e", 0.3051, 0.25, 0.9725], ["Mn", "2e", 0.6688, 0.25, 0.7669], ["Br", "2e", 0.8368, 0.25, 0.0247], ["Br", "2e", 0.9082, 0.25, 0.648], ["Br", "4f", 0.4492, 0.509, 0.7058]], "relaxed_in": "r²SCAN+U+rVV10 (U = 1.7 eV on Mn)", "starting_structure": "a guess, made by putting other elements into another crystal's structure, with its cell estimated from like compounds, by learned potentials and a fit to DFT's volumes"}, "values": {"filled_shells": {"Mn 3d": {"electrons_per_atom": 5.2, "centre_eV": -2.8, "lower_mark_eV": -3.4, "upper_mark_eV": -0.5}, "Br 4p": {"electrons_per_atom": 5.7, "centre_eV": -1.38, "lower_mark_eV": -2.9, "upper_mark_eV": -0.5}}, "shares_within_0.3_eV_of_the_valence_band_top_percent": {"Br 4p": 78, "Mn 3d": 19, "the rest": 2}, "shares_within_0.3_eV_of_the_conduction_band_bottom_percent": {"Mn 3d": 8, "Br 4p": 4, "the rest": 88}, "shares_of_the_highest_filled_state_percent": {"Br 4p": 81, "Mn 3d": 18, "the rest": 2}, "shares_of_the_lowest_empty_state_percent": {"Br 4p": 3, "Mn 3d": 1, "the rest": 96}}, "ground_state": {"method": "r²SCAN+U+rVV10", "program": "our DFT code", "energy_above_hull_meV_per_atom": 29, "magnetic_order": "antiferromagnetic", "kind_of_order_is_decided_in_this_method": false}, "notes_on_the_results": {"notes": ["The rest of the states lies in shells that aren't named, such as most elements' outer s, or in no orbital, as between the atoms. At the conduction-band bottom it is so large that the named shells are a poor description. Most metals' empty p shells aren't projected on, so their neighbours' counts and shares take in part of that weight.", "The remaining notes are on the crystal's structure and ground state.", "Another structure of this formula, one built by analogy in space group I4/mmm, lies 13 meV per atom below the crystal.", "The magnetic order is undecided, since the lowest states are too close to rank with confidence.", "The gap depends on the order: in r²SCAN+U+rVV10 and on the same k-points, another state, with a net moment of 5.0 μB per formula unit, has a gap that is 0.36 eV narrower."]}, "run_times": {"this_property": ["Our DFT code, r²SCAN+U+rVV10 single point with density of states (28 atoms, 3×3×3 k-mesh, 6×6×6 k-mesh for the density of states, spin-polarised): 7.2 min on 16 vCPUs (Intel Xeon)."]}}